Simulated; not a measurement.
{"formula": "AsN", "space_group": "Cm", "property": "relaxed structure and formation energy", "method": {"name": "r²SCAN+rVV10", "program": "dft", "known_error": "On layered crystals in our tests, it missed measured formation enthalpies by 0.08 eV per atom and volumes by 1.9% on average. Its competing phases and elements may have used any of our builds. Put on one zero, their energies agreed within 0.13 meV per atom in nine of ten, but about one magnetic run in fifty ended in another state."}, "notes": ["DFT took every step of the relaxation. No distortion of lower symmetry was looked for, except any that an order of spins or orbitals brings, so the crystal may be unstable against one.", "The hull is built from a list of measured and predicted phases of these elements, in the same method. Most of those were relaxed by a learned potential and then loosely by DFT, which in a few left the potential's cell as it was.", "A label such as As1 counts that element's sites, in the structure's order.", "The formation energy is relative to grey As and N₂ molecules.", "Our list of phases has no other structure of this formula, so none was compared.", "The gap in r²SCAN+rVV10 is typically 20 to 30% too narrow, by our tests."], "structure": {"cell": {"a": 6.187, "b": 3.564, "c": 9.074, "beta": 109.69}, "sites": [["As", "2a", 0, 0, 0], ["As", "2a", 0.4125, 0, 0.1604], ["N", "2a", 0.1305, 0, 0.6334], ["N", "2a", 0.9724, 0, 0.5319]], "relaxed_in": "r²SCAN+rVV10", "before_relaxation": {"source": "a calculated one from the Alexandria database", "space_group": "P1", "cell": {"a": 3.623, "b": 3.624, "c": 9.969, "alpha": 84.81, "beta": 80.49, "gamma": 60.07}, "sites": [["As", "1a", 0, 0, 0], ["As", "1a", 0.3958, 0.3377, 0.8582], ["N", "1a", 0.1265, 0.3664, 0.3776], ["N", "1a", 0.9744, 0.542, 0.4751]]}}, "values": {"formation_energy_eV_per_atom": 0.0, "energy_above_hull_meV_per_atom": 23, "cohesive_energy_eV_per_atom": 3.93, "band_gap_eV": 1.9, "gap_is_direct": false, "least_direct_gap_eV": 2.36, "density_g_per_cm3": 3.14, "volume_Å3_per_atom": 23.55, "magnetic_order": "none", "dimensions_of_bonding": 2, "is_polar": true, "nearest_neighbours_Å": {"N–N": 1.09, "As–As": 2.47}, "neighbours": {"As1": "3 As (2 at 2.47 and 1 at 2.48 Å)", "As2": "3 As (2 at 2.47 and 1 at 2.48 Å)", "N1": "1 N at 1.09 Å", "N2": "1 N at 1.09 Å"}, "lowest_mixture_of_other_formulas": [{"formula": "N2", "space_group": "P4_2/mnm", "share_of_atoms": 0.5, "formation_energy_eV_per_atom": -0.047, "structure_is_from": "the Materials Project"}, {"formula": "As", "share_of_atoms": 0.5}], "energy_above_that_mixture_meV_per_atom": 23}, "notes_on_the_results": {"notes": ["The crystal's relaxation began in space group P1 with 4 atoms in the primitive cell, and ended within 0.03 Å of the higher symmetry of space group Cm.", "The strongest bonds, judged by their lengths, form layers and separate N₂ groups, and the shortest contact between those is N–N at 3.13 Å. That joins two of one kind of part, and not parts of different kinds.", "No moments survive from a start with parallel spins.", "The band gap is indirect, from the zone-boundary point k = (0, 0, 0.5) to a point near k = (0.67, 0, −0.31). The least direct gap lies at a point near k = (0.54, 0, −0.42). Here k is in the reciprocal axes of the conventional cell."]}, "run_times": {"relaxation_and_ground_state": ["The learned potential PET-MAD, first guess at the structure, which DFT may not use (4 atoms): 13 s on 4 vCPUs (AMD EPYC).", "r²SCAN+rVV10 single point, 2 runs (4 atoms, spin-polarised): 12 s (70 k-points) and 15 s (112 k-points) on 4 vCPUs (AMD EPYC).", "r²SCAN+rVV10 relaxation, 6 runs (4 atoms): from 7 s (72 k-points, 2 steps) to 28 s (70 k-points, 13 steps) on 4 vCPUs (AMD EPYC), summing to 86 s.", "r²SCAN+rVV10 relaxation, 2 runs (4 atoms): 13 s (528 k-points, 5 steps) and 16 s (432 k-points, 7 steps) on 16 vCPUs (AMD EPYC).", "r²SCAN+rVV10 single point with band energies, 3 runs (4 atoms, 112 k-points): from 7 s (bands at 15 k-points) to 15 s (bands at 293 k-points) on 4 vCPUs (AMD EPYC), summing to 34 s.", "Together these used 18 vCPU-minutes."]}}